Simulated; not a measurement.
{"formula": "ScPdGa4", "space_group": "Cmcm", "property": "Bader charges", "method": {"name": "r²SCAN, with Bader's analysis of the density", "program": "our DFT code", "known_error": "In our tests on over 100 crystals, our DFT code's and VASP's mean charges of an element differed by 0.01 e in the median, and by about 0.3 e at most, in perchlorates, where our DFT code's match a calculation with all the electrons."}, "notes": ["Sites are numbered by element in the order of the structure's list, and are given only where an element's atoms differ by 0.05 e or more.", "A Bader charge is not an oxidation state: in a salt it's usually smaller, and in an alloy it also counts how the atoms share the space.", "Our own script averages the atoms' charges, and gives any maximum of the density on a bond between two like atoms of a non-metal or metalloid to those atoms.", "Electrons between the atoms, as in an electride, count as an atom's unless the density has a maximum there."], "structure": {"cell": {"a": 4.115, "b": 14.954, "c": 6.644}, "sites": [["Sc", "4c", 0, 0.3747, 0.25], ["Pd", "4c", 0, 0.723, 0.25], ["Ga", "4a", 0, 0, 0], ["Ga", "4c", 0, 0.5577, 0.25], ["Ga", "8f", 0, 0.1741, 0.0474]], "relaxed_in": "r²SCAN", "starting_structure": "a calculated one from the Alexandria database"}, "values": {"mean_charges_e": {"Sc": 1.54, "Pd": -1.14, "Ga": -0.1}, "charges_of_unlike_sites_e": {"Ga1": -0.26, "Ga2": -0.17, "Ga3": 0.02}, "mean_basin_volumes_Å3": {"Sc": 12.3, "Pd": 19.9, "Ga": 17.5}}, "ground_state": {"method": "r²SCAN", "program": "our DFT code", "energy_above_hull_meV_per_atom": 40, "magnetic_order": "none"}, "notes_on_the_results": {"notes": ["The remaining notes are on the crystal's structure and ground state.", "The crystal's relaxation began in space group P2_1/m with 12 atoms in the primitive cell, and ended within 0.03 Å of the higher symmetry of space group Cmcm."]}, "run_times": {"this_property": ["Our DFT code, r²SCAN single point with Bader charges (12 atoms, 450 k-points): 28 s on 16 vCPUs (Intel Xeon)."]}}